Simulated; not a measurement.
{"formula": "YNi", "space_group": "Pnma", "property": "vacancy", "of": {"defect": "Ni vacancy", "charge": 0}, "method": {"name": "r²SCAN supercell, relaxed in a fixed cell", "program": "dft", "known_error": "In 25 pure metals the vacancy's energy was 0.3 eV from the measured one on average and up to 1.1 eV off; no alloy or metallic compound was checked, and of magnetic compounds only two oxides, whose O vacancies were 0.3 and 0.9 eV too high."}, "notes": ["It is in a supercell of 48 atoms that repeats every 9.9 Å.", "In the compound the chemical potential of Ni is at most its element's, and wherever it is lower, the vacancy costs less by as much."], "structure": {"cell": {"a": 7.184, "b": 4.072, "c": 5.493}, "sites": [["Y", "4c", 0.1803, 0.25, 0.1322], ["Ni", "4c", 0.035, 0.25, 0.6182]], "relaxed_in": "r²SCAN", "starting_structure": "a measured one from the Crystallography Open Database"}, "values": {"formation_energy_with_its_atom_put_in_its_element_eV": 1.11, "the_same_with_no_atom_moved_eV": 1.2, "element_as": "ferromagnetic fcc Ni (space group Fm-3m)", "change_of_net_moment_muB": 0.0}, "ground_state": {"method": "r²SCAN", "program": "dft", "energy_above_hull_meV_per_atom": 0, "magnetic_order": "none"}, "notes_on_the_results": {"notes": ["Relaxing moves the nearest atoms: 2 Ni by 0.09 Å outwards; 6 Y by 0.01 Å outwards on average.", "A learned potential (PET-OMat) gave DFT its first guess, and found no other low minimum by pushing the atoms around this vacancy."]}, "run_times": {"this_property": ["The learned potential PET-OMat, relaxations of a supercell with a vacancy (47 atoms, 1 defect position): 31 s on 16 vCPUs (AMD EPYC).", "r²SCAN relaxation in a fixed cell, 2 runs (18 k-points, 4 steps): 51 s (47 atoms) and 53 s (48 atoms) on 16 vCPUs.", "r²SCAN single point, 5 runs: from 35 s (47 atoms, 18 k-points) to 3.9 min (47 atoms, 180 k-points) on 16 vCPUs (AMD EPYC), summing to 8.9 min.", "r²SCAN single point (8 atoms, 108 k-points): 18 s on 4 vCPUs (AMD EPYC).", "Together these used 3.0 vCPU-hours.", "Its runs, timed or not, include those on the perfect crystal, but not any shared ones behind its element's energy."]}}